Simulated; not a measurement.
{"formula": "V4Ni2C", "space_group": "Fd-3m", "property": "electric field gradients and quadrupole couplings", "method": {"name": "r²SCAN", "program": "our DFT code", "known_error": "In our tests on 74 crystals, none a known magnet or with a U, 83 quadrupole couplings lay typically 10% from the measured ones, but small ones can be far off, and in four salts with nearly degenerate d orbitals Fe's Mössbauer splittings were mostly 1.6 to 3 times too large."}, "notes": ["The gradients are for atoms at rest. Vzz is the tensor's principal value of largest size. A coupling is the size of eQVzz/h, for the isotope's tabulated quadrupole moment Q (Stone, IAEA, INDC(NDS)-0833, 2021). A site's number counts its element's sites in the structure's order.", "The gradient at Ni is less sure than the known error says. In our repeats of gradients over 0.3 × 10²¹ V/m² that passed our other checks, our DFT code's and VASP's sizes differed by over a quarter at 17 of 48 sites of Ni and 12 of 44 of Ir, against 4% of all others.", "The remaining notes are on the crystal's structure and ground state.", "r²SCAN can give a metal moments that are too large, or that the real one lacks, and can choose the wrong order."], "caution": "Some of these results are doubtful; see the notes after them.", "structure": {"origin_choice": 2, "cell": {"a": 10.866}, "sites": [["V", "16c", 0, 0, 0], ["V", "48f", 0.4413, 0.125, 0.125], ["Ni", "32e", 0.2077, 0.2077, 0.2077], ["C", "16d", 0.5, 0.5, 0.5]], "relaxed_in": "r²SCAN", "starting_structure": "a calculated one from the Alexandria database"}, "values": {"sites": {"V1": {"Vzz_1e21_V_per_m2": -2.29, "asymmetry": 0.0, "isotope": "51V", "quadrupole_coupling_size_MHz": 2.89, "highest_NQR_line_MHz": 0.618}, "V2": {"Vzz_1e21_V_per_m2": -5.77, "asymmetry": 0.0, "Vzz_axis": "along ⟨110⟩", "isotope": "51V", "quadrupole_coupling_size_MHz": 7.25, "highest_NQR_line_MHz": 1.55}, "Ni": {"Vzz_1e21_V_per_m2": -3.36, "asymmetry": 0.38, "isotope": "61Ni", "quadrupole_coupling_size_MHz": 13.2, "highest_NQR_line_MHz": 6.74}, "C": {"Vzz_1e21_V_per_m2": -0.09, "asymmetry": 0.0}}}, "ground_state": {"method": "r²SCAN", "program": "our DFT code", "energy_above_hull_meV_per_atom": 0, "magnetic_order": "antiferromagnetic", "kind_of_order_is_decided_in_this_method": false}, "notes_on_the_results": {"notes": ["By Löwdin's projections, V1's d orbitals hold 4.05 electrons, and dxy + dx²−y² − (dxz + dyz)/2 − dz² is −0.09, with z along the axis of Vzz; V2's d orbitals hold 3.89 electrons, and dxy + dx²−y² − (dxz + dyz)/2 − dz² is −0.02, with z along the axis of Vzz. These counts move charge from anions to cations, so they compare only between sites with like neighbours, and to about 0.03 electron. A positive imbalance makes Vzz more positive, but uneven p orbitals, which aren't counted, often outweigh it.", "At Ni and C, a coarser mesh of k-points may change the gradient by up to a quarter, or by 0.04 × 10²¹ V/m² where it is small.", "The gradients are those of the magnetic state, whose order, uneven filling of the orbitals or slight distortion can give a site a gradient or an asymmetry that the structure's symmetry forbids. Where it makes a site's atoms differ, the largest is given. Vzz runs from −2.29 to −1.24 at V1, from −3.36 to −2.21 at Ni and from −0.09 to −0.07 at C. An NQR line leaves out the hyperfine field of that order, which would split it.", "The remaining notes are on the crystal's structure and ground state.", "The magnetic order is undecided, since the lowest states are too close to rank with confidence.", "In its magnetic order, a distortion shifts atoms by up to 0.04 Å, which is averaged out in the structure that is given."]}, "run_times": {"this_property": ["Our DFT code, r²SCAN single point with electric field gradients, 2 runs (28 atoms, spin-polarised): 2.5 min (6×6×6 k-mesh) and 4.5 min (7×7×7 k-mesh) on 16 vCPUs (Intel Xeon).", "Our DFT code, r²SCAN single point (28 atoms, 7×7×7 k-mesh, spin-polarised): 4.0 min on 16 vCPUs (Intel Xeon).", "Together these used 2.9 vCPU-hours."]}}